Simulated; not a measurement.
{"material": "amorphous Ta₂O₅", "defect": "Ge in place of Ta", "method": "These results are calculated by density functional theory, in the hybrid HSE06 unless a key names another functional. The film is modelled by 6 periodic cells, with no surface, which were chosen from 8 for a low energy and a wide gap. First the learned potential PET-MAD-S 1.6 quenched them from the melt at about 70 K/ps, with springs to keep hot anions from pairing. r²SCAN then aged each by keeping whichever of over 100 local disturbances lowered it, and r²SCAN+rVV10 relaxed it to zero stress. Plain r²SCAN then relaxed its atoms once more. Each site is a random Ta atom of a cell. The film only relaxes about the defect, and isn't melted or annealed with it, so an impurity that was there during growth may be bonded otherwise. Our plane-wave PAW DFT code relaxed each charge at fixed volume and spin, first in r²SCAN (500 eV) from distorted starts and from the neighbouring charges' structures, and then in HSE06 (450 eV) from the best of those, at Γ. Spin–orbit coupling and zero-point motion are left out. Charged cells have Kumagai and Oba's correction, and vertical levels that of Gake et al., both in our own code, with the film's dielectric constants from perturbation theory in r²SCAN, at Γ in one to three of its cells.", "known_error": "In our tests, mostly on vacancies, H and main-group guests in oxides and nitrides, a site's thermodynamic level in HSE06 moved by 0.05 eV in VASP at the same structures (root mean square), by 0.2 in a cell four times as large, and by 0.2 with 60% more starts, which moved a mean of six sites by 0.1. Most hardly moved, and a few by 1 eV or more. Those starts moved HSE06's vertical levels by 0.4 eV, and formation energies in both HSE06 and r²SCAN by 0.2, apart from two sites in Si₃N₄. Where we compared them, HSE06's gaps of such cells lay from about 1.5 eV under measured ones (SiO₂ and AlN) to about 1 over (Nb₂O₅), so whether a level near an edge is in a real film's gap isn't settled.", "check_against_measurements": "In HSE06, eleven vertical levels in amorphous oxides were 0.9 eV from measured absorption, photoemission and detrapping energies (root mean square), which misses our bar of 0.6, though an absorption also has the attraction that these leave out. The error in a change was 1.2 eV, against 2.1 for predicting none. HSE06's thermodynamic levels in two silicate glasses failed against redox potentials in melts: under 80% of pairs were in order, and changes were worse than predicting none. A melt compensates each charge and these cells don't, and the errors follow the defect's charge, by about 1 eV for each unit.", "definitions": "A level is the Fermi level at which two relaxed charges are equal in energy, whatever barrier lies between them. A vertical level keeps the atoms of its first charge, and has no attraction between electron and hole. Each method's edges are its own highest filled and lowest empty levels of the same cell with nothing added. They can be tail states, and they and the film's own traps can lie on the miscoordinated atoms that a fast quench leaves. U is the level at which a charge gains an electron less that at which it loses one. It is given only at sites where every carrier is on or beside the defect, and the spin on the Ge changes in both steps with no bond between anions made or broken, so its mean needn't be the difference of the mean levels. A carrier counts as spread if under about half of it lies in a sphere of 15 atoms' volume. So small a cell can't hold a shallow, hydrogen-like state. A state with no unpaired electron is spin-restricted. Each method has its own state of each charge, which is the lowest that it found, except that one with a spread carrier has to be 0.7 eV lower to count, and one with a carrier trapped elsewhere 0.5 eV. Charges that weren't tried can be lower, as the film itself can trap further carriers. A bond is any contact within 0.45 Å of the covalent radii's sum that no third atom bridges at over 80°. Formation energies have the Fermi level at the method's own valence edge, and exchange atoms with Ge and bcc Ta. They leave out what the glass itself gained, where undoing the defect shows a gain. If the Ge held all the change, its formal valence would be the charge plus 5. An atom's spin or share is that in its Voronoi cell.", "charges_tried": ["0", "−1", "−2", "−3"], "site": "4 of 6", "place_angstrom": [6.63, 7.31, 5.51], "bonds_of_the_Ta_that_was_there_in_r2scan": "O at 1.88, O at 1.95, O at 2.01, O at 2.02, O at 2.03, O at 2.08 Å", "the_host_cells_atoms_by_number_of_bonds_in_r2scan": {"O": {"2": 60, "3": 15}, "Ta": {"4": 1, "5": 14, "6": 14, "7": 1}}, "structure_before_relaxing_made_from_the_r2scan_host": {"lattice_angstrom": [[11.385, -0.149, 0.019], [-0.15, 11.592, -0.033], [0.018, -0.032, 11.585]], "positions_angstrom": {"O1": [10.08, 2.67, 7.03], "O2": [6.6, 0.81, 3.03], "O3": [1.36, 6.99, 7.25], "O4": [3.78, 0.42, 7.86], "O5": [0.48, 7.33, 9.8], "O6": [8.26, 4.22, 11.68], "O7": [0.49, 2.14, 9.58], "O8": [6.89, 9.37, 9.47], "O9": [7.6, 3.61, 7.08], "O10": [2.51, 10.36, 0.51], "O11": [4.69, 9.65, 7.81], "O12": [7.02, 8.35, 1.96], "O13": [11.04, 9.82, 5.12], "O14": [7.84, -1.3, 3.63], "O15": [6.18, 9.3, 5.57], "O16": [6.3, 3.47, 1.63], "O17": [4.39, 12.11, 4.33], "O18": [3.3, 6.65, 11.03], "O19": [7.62, 5.57, 5.23], "O20": [2.9, 8.93, 9.8], "O21": [3.16, 3.26, 3.51], "O22": [10.96, 4.2, 2.57], "O23": [5.86, 11.61, 6.14], "O24": [5.0, 9.76, 3.15], "O25": [5.49, 5.91, 6.39], "O26": [0.71, 3.21, 4.6], "O27": [2.99, 5.38, 8.45], "O28": [10.39, 6.23, 0.28], "O29": [1.05, 8.03, 0.74], "O30": [7.23, 1.32, 10.94], "O31": [9.91, 0.61, 10.91], "O32": [1.83, 5.92, 3.08], "O33": [3.13, 7.97, 2.15], "O34": [2.7, 1.44, 5.53], "O35": [10.83, 11.57, 8.2], "O36": [8.93, 3.02, 9.53], "O37": [5.44, 6.15, 1.56], "O38": [9.92, 4.56, 5.12], "O39": [10.57, 9.06, 7.38], "O40": [4.81, 8.71, 12.05], "O41": [4.74, -0.13, -0.85], "O42": [8.76, 2.34, 4.22], "O43": [1.4, 4.73, 10.34], "O44": [5.26, 4.44, 10.68], "O45": [5.44, 7.28, 4.06], "O46": [7.19, 8.03, 7.38], "O47": [10.53, 6.99, 5.65], "O48": [8.61, 5.39, 2.57], "O49": [8.7, 2.24, 1.59], "O50": [7.46, 10.57, 0.38], "O51": [10.63, 3.26, 0.09], "O52": [1.69, 3.47, 1.33], "O53": [5.51, 6.9, 9.08], "O54": [4.97, 2.94, 6.67], "O55": [10.93, 4.89, 8.23], "O56": [8.29, 5.77, 8.56], "O57": [1.56, 8.15, 4.63], "O58": [6.59, 11.63, 8.61], "O59": [1.82, 9.71, 7.11], "O60": [1.99, 11.42, 9.68], "O61": [3.05, 2.33, 10.8], "O62": [9.18, 7.98, 10.01], "O63": [1.12, 0.97, 0.16], "O64": [9.67, 8.7, 1.1], "O65": [7.14, 6.5, 11.04], "O66": [0.72, 9.73, 2.76], "O67": [3.63, 1.03, 1.75], "O68": [6.24, 3.42, 4.28], "O69": [1.26, 0.86, 3.19], "O70": [10.63, 0.6, 5.22], "O71": [8.32, 10.63, 6.8], "O72": [10.82, 6.96, 3.08], "O73": [11.19, 9.85, 10.6], "O74": [8.25, 7.74, 4.51], "O75": [9.77, 11.05, 2.4], "Ta76": [10.14, 10.75, 6.67], "Ta77": [4.39, 1.2, 6.33], "Ta78": [9.17, 4.08, 8.09], "Ta79": [6.02, 10.81, 4.24], "Ta80": [3.07, 0.58, 0.01], "Ta81": [1.41, 4.15, 3.03], "Ta82": [7.3, 2.46, 2.95], "Ta83": [11.18, 10.98, 3.55], "Ta84": [1.27, 3.03, 11.06], "Ta85": [6.26, 4.25, 5.96], "Ta86": [4.24, 5.78, 9.75], "Ta87": [8.92, 2.14, 11.29], "Ta88": [6.42, 4.98, 0.48], "Ta89": [9.8, 4.78, 1.17], "Ta90": [3.02, 1.44, 3.56], "Ta91": [6.43, 11.18, 10.41], "Ta92": [1.08, 5.91, 8.8], "Ta93": [5.16, 7.96, 2.25], "Ta94": [10.33, 2.7, 5.2], "Ta95": [8.29, 9.75, 1.81], "Ta96": [1.19, 7.81, 2.8], "Ta97": [0.49, 8.29, 6.22], "Ta98": [10.72, 8.1, 11.14], "Ta99": [2.96, 10.22, 8.42], "Ta100": [6.54, 9.98, 7.49], "Ta101": [7.51, 7.32, 9.38], "Ta102": [2.94, 8.55, 11.71], "Ta103": [0.22, 0.26, 10.04], "Ta104": [9.4, 6.22, 4.26], "Ge105": [6.63, 7.31, 5.51]}}, "gap_in_hse06_ev": 5.05, "gap_in_r2scan_ev": 3.94, "levels": [{"charges": "0/−1", "above_valence_edge_in_hse06_ev": 1.18, "below_conduction_edge_in_hse06_ev": 3.87, "above_valence_edge_in_r2scan_ev": 0.45, "notes_on_hse06": ["Here a carrier lies mainly on the film's atoms beyond the defect's first neighbours at charge 0, in a trap that the film has anyway or that the defect made."]}, {"charges": "−1/−2", "above_valence_edge_in_hse06_ev": 4.9, "below_conduction_edge_in_hse06_ev": 0.15, "above_valence_edge_in_r2scan_ev": 4.05}, {"charges": "−2/−3", "above_valence_edge_in_hse06_ev": 3.3, "below_conduction_edge_in_hse06_ev": 1.76, "above_valence_edge_in_r2scan_ev": 2.45}, {"charges": "−1/−3", "above_valence_edge_in_hse06_ev": 4.1, "below_conduction_edge_in_hse06_ev": 0.95, "above_valence_edge_in_r2scan_ev": 3.25}], "vertical_levels": [{"from_charge": "−2", "to_charge": "−1", "above_valence_edge_in_hse06_ev": 2.4, "below_conduction_edge_in_hse06_ev": 2.65}, {"from_charge": "−2", "to_charge": "−3", "above_valence_edge_in_hse06_ev": 5.19, "below_conduction_edge_in_hse06_ev": -0.13, "notes_on_hse06": ["Here it lies within the conduction band."]}, {"from_charge": "−3", "to_charge": "−2", "above_valence_edge_in_hse06_ev": 1.06, "below_conduction_edge_in_hse06_ev": 3.99}], "u_by_charge_in_hse06_ev": {"−2": -1.61}, "gained_by_the_glass_itself_in_hse06_ev": 0.17, "gained_by_the_glass_itself_in_r2scan_ev": 0.13, "states_in_hse06": [{"charge": "0", "unpaired_electrons": 1, "carriers": "some trapped elsewhere in the film", "lowest_of_the_charges_tried_at_fermi_levels": "below 1.18 eV", "formation_energy_in_r2scan_ev": 6.43, "bonds_of_the_added_Ge": "O at 1.77, O at 1.77, O at 1.83, O at 1.85, O at 1.92 Å", "atoms_with_most_spin": [{"atom": "O40", "spin": 0.88, "from_the_added_atom_angstrom": 5.7, "bonds": "Ta at 2.03, Ta at 2.27 Å"}], "other_minima": [{"uncorrected_energy_over_this_in_hse06_ev": 0.13, "unpaired_electrons": 1}, {"uncorrected_energy_over_this_in_hse06_ev": 0.3, "unpaired_electrons": 1}], "unpaired_electrons_tried_in_either_method": [1], "starts": {"HSE06": 4, "r²SCAN": 13}, "largest_force_ev_per_angstrom": 0.035, "relaxed_positions_of_atoms_that_moved_over_0.15_angstrom": {"O2": [6.47, 1.04, 3.4], "O5": [0.59, 7.36, 9.91], "O10": [2.77, 10.18, 0.42], "O14": [7.77, -1.2, 3.51], "O16": [6.32, 3.63, 1.83], "O17": [4.15, 11.86, 4.27], "O18": [3.5, 6.57, 10.89], "O19": [6.08, 5.97, 6.19], "O22": [10.98, 4.5, 2.73], "O23": [5.73, 11.54, 6.08], "O25": [5.35, 4.33, 8.21], "O26": [0.68, 3.39, 4.68], "O34": [2.47, 1.23, 5.44], "O38": [9.7, 4.56, 5.18], "O40": [4.84, 8.64, 11.91], "O42": [8.95, 2.34, 4.1], "O44": [5.24, 4.44, 10.9], "O47": [10.7, 6.95, 5.54], "O49": [8.49, 2.13, 1.61], "O51": [10.61, 3.21, 0.26], "O54": [4.73, 2.76, 6.24], "O66": [0.88, 9.84, 2.78], "O68": [6.6, 3.68, 4.59], "O69": [1.08, 1.01, 3.12], "O72": [10.92, 7.12, 3.03], "O74": [8.17, 7.14, 4.7], "Ta77": [4.18, 1.02, 6.22], "Ta80": [3.03, 0.4, -0.01], "Ta82": [7.29, 2.64, 3.16], "Ta85": [6.1, 4.14, 6.43], "Ta86": [4.52, 5.51, 9.43], "Ta90": [2.88, 1.37, 3.49], "Ta93": [5.18, 7.91, 2.44], "Ta96": [1.31, 7.91, 2.82], "Ta102": [2.89, 8.23, 11.53], "Ta104": [9.63, 6.12, 4.15], "Ge105": [6.66, 7.51, 5.55]}}, {"charge": "−1", "unpaired_electrons": 0, "lowest_of_the_charges_tried_at_fermi_levels": "above 1.18 eV and below 4.10 eV", "formation_energy_in_r2scan_ev": 6.88, "correction_included_in_hse06_ev": 0.16, "bonds_of_the_added_Ge": "O at 1.77, O at 1.77, O at 1.82, O at 1.83, O at 1.97 Å", "other_minima": [{"uncorrected_energy_over_this_in_hse06_ev": 0.15, "unpaired_electrons": 0}], "unpaired_electrons_tried_in_either_method": [0], "starts": {"HSE06": 2, "r²SCAN": 14}, "largest_force_ev_per_angstrom": 0.022, "relaxed_positions_of_atoms_that_moved_over_0.15_angstrom": {"O2": [6.52, 1.03, 3.41], "O10": [2.61, 10.2, 0.42], "O16": [6.31, 3.58, 1.82], "O17": [4.19, 11.88, 4.27], "O18": [3.36, 6.54, 10.79], "O19": [6.03, 5.98, 6.17], "O22": [10.98, 4.45, 2.72], "O25": [5.34, 4.34, 8.22], "O26": [0.7, 3.38, 4.7], "O34": [2.49, 1.2, 5.44], "O38": [9.72, 4.56, 5.2], "O40": [4.85, 8.56, 12.0], "O42": [8.97, 2.35, 4.1], "O44": [5.2, 4.44, 10.91], "O47": [10.7, 6.95, 5.56], "O49": [8.5, 2.12, 1.61], "O51": [10.6, 3.21, 0.26], "O54": [4.73, 2.75, 6.25], "O66": [0.85, 9.83, 2.77], "O68": [6.6, 3.66, 4.6], "O69": [1.1, 1.01, 3.13], "O72": [10.91, 7.09, 3.03], "O74": [8.17, 7.13, 4.73], "Ta77": [4.2, 1.01, 6.22], "Ta80": [3.0, 0.38, 0.0], "Ta82": [7.3, 2.65, 3.17], "Ta85": [6.08, 4.15, 6.46], "Ta86": [4.46, 5.53, 9.45], "Ta90": [2.91, 1.36, 3.49], "Ta102": [3.06, 8.26, 11.59], "Ta104": [9.63, 6.12, 4.17], "Ge105": [6.62, 7.51, 5.51]}}, {"charge": "−2", "unpaired_electrons": 1, "carriers": "on or beside the defect", "formation_energy_in_r2scan_ev": 10.93, "correction_included_in_hse06_ev": 0.35, "bonds_of_the_added_Ge": "O at 1.76, O at 1.81, O at 1.86, O at 2.03 Å", "atoms_with_most_spin": [{"atom": "Ge105", "spin": 0.5}, {"atom": "O15", "spin": 0.11, "from_the_added_atom_angstrom": 2.0, "bonds": "Ta at 1.98, Ta at 2.02, Ge at 2.03 Å"}, {"atom": "O19", "spin": 0.11, "from_the_added_atom_angstrom": 1.9, "bonds": "Ta at 1.80, Ge at 1.86 Å"}], "other_minima": [{"uncorrected_energy_over_this_in_hse06_ev": -0.2, "unpaired_electrons": 1, "carriers": "some trapped elsewhere in the film"}], "unpaired_electrons_tried_in_either_method": [1], "starts": {"HSE06": 2, "r²SCAN": 21}, "largest_force_ev_per_angstrom": 0.023, "relaxed_positions_of_atoms_that_moved_over_0.15_angstrom": {"O1": [10.1, 2.87, 7.05], "O2": [6.81, 0.88, 3.22], "O3": [0.87, 6.83, 7.16], "O4": [3.58, 0.29, 7.74], "O5": [0.63, 7.37, 9.89], "O8": [6.85, 9.17, 10.34], "O9": [7.64, 3.8, 6.99], "O10": [2.52, 10.17, 0.39], "O13": [11.15, 9.99, 5.16], "O16": [6.32, 3.55, 1.87], "O17": [4.39, 12.12, 4.11], "O18": [3.4, 6.49, 10.93], "O19": [5.53, 5.66, 5.88], "O23": [5.71, 11.65, 6.07], "O24": [5.12, 9.89, 3.01], "O25": [5.2, 4.27, 8.25], "O26": [0.79, 3.43, 4.7], "O27": [2.91, 5.76, 8.35], "O34": [2.43, 0.83, 5.18], "O36": [8.78, 2.95, 9.54], "O37": [5.45, 6.17, 1.71], "O38": [9.85, 4.71, 5.11], "O39": [10.49, 9.19, 7.35], "O41": [4.71, -0.27, -0.97], "O42": [8.98, 2.46, 4.17], "O43": [1.52, 4.58, 10.19], "O44": [5.21, 4.49, 10.93], "O45": [5.05, 7.45, 4.06], "O46": [7.4, 8.5, 7.89], "O47": [10.26, 7.34, 5.44], "O50": [7.4, 10.8, 0.72], "O54": [4.38, 2.72, 6.32], "O55": [10.81, 4.9, 8.52], "O56": [8.2, 5.78, 8.74], "O58": [6.86, 11.3, 8.79], "O59": [1.85, 9.46, 7.15], "O60": [1.91, 11.27, 9.62], "O61": [3.04, 2.17, 10.74], "O62": [9.3, 7.88, 10.04], "O65": [7.19, 6.51, 11.26], "O66": [0.88, 9.82, 2.82], "O67": [3.6, 0.88, 1.59], "O68": [6.43, 3.29, 4.67], "O69": [1.13, 1.07, 2.95], "O70": [10.73, 0.75, 5.24], "O71": [8.3, 10.87, 6.57], "O74": [7.76, 6.85, 4.58], "Ta77": [4.08, 0.94, 6.11], "Ta78": [9.06, 4.18, 8.24], "Ta80": [2.99, 0.3, -0.13], "Ta82": [7.35, 2.6, 3.17], "Ta85": [5.87, 3.99, 6.45], "Ta86": [4.43, 5.56, 9.45], "Ta90": [2.99, 1.34, 3.31], "Ta91": [6.42, 11.01, 10.58], "Ta94": [10.44, 2.79, 5.27], "Ta97": [0.35, 8.33, 6.22], "Ta100": [6.59, 10.04, 7.33], "Ta101": [7.48, 7.42, 9.65], "Ta102": [2.99, 8.22, 11.62], "Ta104": [9.44, 6.2, 4.11], "Ge105": [6.21, 7.31, 5.38]}}, {"charge": "−3", "unpaired_electrons": 0, "carriers": "on or beside the defect", "lowest_of_the_charges_tried_at_fermi_levels": "above 4.10 eV", "formation_energy_in_r2scan_ev": 13.38, "correction_included_in_hse06_ev": 0.74, "bonds_of_the_added_Ge": "O at 1.82, O at 1.83, O at 1.97, Ta at 2.97 Å", "other_minima": [{"uncorrected_energy_over_this_in_hse06_ev": 0.09, "unpaired_electrons": 0}], "unpaired_electrons_tried_in_either_method": [0, 2], "starts": {"HSE06": 2, "r²SCAN": 40}, "largest_force_ev_per_angstrom": 0.016, "relaxed_positions_of_atoms_that_moved_over_0.15_angstrom": {"O1": [10.02, 3.52, 6.65], "O2": [6.25, 1.19, 3.5], "O3": [0.72, 6.57, 7.03], "O4": [3.63, 0.33, 7.83], "O5": [0.69, 7.49, 9.73], "O10": [2.58, 10.18, 0.46], "O12": [7.25, 8.32, 2.28], "O13": [11.53, 9.93, 5.35], "O14": [7.72, -0.85, 3.4], "O15": [6.32, 9.32, 5.5], "O16": [6.37, 3.71, 1.8], "O17": [4.01, 11.7, 4.38], "O18": [3.44, 6.52, 10.96], "O19": [6.16, 6.11, 6.16], "O20": [3.14, 8.9, 9.83], "O21": [2.9, 3.02, 3.43], "O22": [10.81, 4.18, 2.67], "O24": [5.06, 9.84, 3.0], "O25": [5.02, 4.48, 8.07], "O26": [0.63, 3.74, 4.7], "O27": [2.91, 6.12, 8.31], "O28": [10.62, 6.14, 0.07], "O32": [1.97, 5.89, 2.98], "O34": [2.46, 1.34, 5.51], "O36": [8.86, 2.89, 9.51], "O38": [9.29, 5.38, 4.63], "O40": [4.94, 8.64, 12.03], "O42": [8.91, 2.58, 4.12], "O43": [1.73, 4.56, 10.03], "O44": [5.35, 4.58, 10.79], "O46": [7.39, 8.19, 7.53], "O47": [10.34, 7.44, 5.24], "O48": [8.66, 5.86, 2.19], "O49": [8.47, 2.16, 1.63], "O52": [1.56, 3.65, 1.2], "O53": [5.61, 7.0, 9.13], "O54": [4.77, 2.75, 6.21], "O55": [10.81, 4.84, 8.79], "O57": [1.61, 7.94, 4.66], "O59": [1.86, 9.3, 7.26], "O62": [9.36, 7.94, 9.92], "O64": [9.63, 8.64, 0.94], "O65": [7.27, 6.63, 11.1], "O67": [3.43, 0.84, 1.82], "O68": [6.53, 3.81, 4.56], "O69": [0.95, 0.73, 3.29], "O70": [10.16, 0.13, 5.05], "O72": [11.02, 6.93, 2.76], "O74": [9.53, 9.09, 3.52], "O75": [9.83, 11.15, 2.07], "Ta77": [4.2, 1.02, 6.24], "Ta78": [9.13, 4.17, 8.26], "Ta80": [2.99, 0.34, 0.04], "Ta82": [7.2, 2.7, 3.16], "Ta83": [10.87, 10.75, 3.59], "Ta84": [1.43, 2.98, 10.97], "Ta85": [6.01, 4.28, 6.41], "Ta86": [4.41, 5.7, 9.4], "Ta88": [6.51, 5.16, 0.49], "Ta90": [2.71, 1.19, 3.59], "Ta93": [5.35, 8.02, 2.3], "Ta94": [10.13, 3.77, 4.82], "Ta95": [8.41, 9.86, 1.83], "Ta96": [1.42, 7.89, 2.77], "Ta101": [7.6, 7.47, 9.38], "Ta102": [3.15, 8.25, 11.63], "Ta104": [9.38, 7.14, 3.64], "Ge105": [6.81, 7.46, 5.1]}}]}